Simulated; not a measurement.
{"formula": "Ti2IrAl", "space_group": "F-43m", "property": "relaxed structure and formation energy", "method": {"name": "r²SCAN", "program": "dft", "known_error": "On alloys and other crystals with few anions or none in our tests, it missed measured formation enthalpies by 0.05 eV per atom and volumes by 1.5% on average. Its competing phases and elements may have used one too. Put on one zero, their energies agreed within 0.13 meV per atom in nine of ten, but about one magnetic run in fifty ended in another state."}, "notes": ["A learned potential took the relaxation's first steps, and DFT finished it. No distortion of lower symmetry was looked for, except any that an order of spins or orbitals brings, so the crystal may be unstable against one.", "The values with spin–orbit coupling rest on a further run, with no atom moved and the spins started along c. All the others leave it out.", "The hull is built from a list of measured and predicted phases of these elements, in the same method. Most of those were relaxed by a learned potential and then loosely by DFT, which in a few left the potential's cell as it was.", "In our tests the cohesive energies of 22 transition metals missed by 0.4 eV per atom on average, and a compound carries its elements' errors in proportion.", "The states at the Fermi level are averaged over about 0.1 eV.", "A label such as Ti1 counts that element's sites, in the structure's order.", "The formation energy is relative to ω-Ti (lower in r²SCAN than its usual form), fcc Ir and fcc Al.", "Our list of phases has no other structure of this formula, so none was compared.", "r²SCAN can give a metal moments that are too large, or that the real one lacks, and can choose the wrong order."], "values": {"formation_energy_eV_per_atom": -0.777, "energy_above_hull_meV_per_atom": 62, "cohesive_energy_eV_per_atom": 5.8, "band_gap_eV": 0.0, "states_at_fermi_level_per_eV_per_atom": 0.55, "unenhanced_sommerfeld_coefficient_mJ_per_K2_per_mol_of_atoms": 1.29, "density_g_per_cm3": 8.68, "volume_Å3_per_atom": 15.06, "magnetic_order": "ferromagnetic", "kind_of_order_is_decided_in_this_method": true, "net_moment_μB_per_formula_unit": 2.0, "formation_energy_with_spin_orbit_eV_per_atom": -0.776, "band_gap_with_spin_orbit_eV": 0.0, "states_at_fermi_level_with_spin_orbit_per_eV_per_atom": 0.55, "dimensions_of_bonding": 3, "is_polar": false, "nearest_neighbours_Å": {"Ti–Al": 2.69, "Ti–Ir": 2.69, "Ti–Ti": 2.69}, "neighbours": {"Ti1": "4 Ti at 2.69 Å, 4 Al at 2.69 Å and 6 Ir at 3.11 Å", "Ti2": "4 Ir at 2.69 Å, 4 Ti at 2.69 Å and 6 Al at 3.11 Å", "Ir": "10 Ti (4 at 2.69 and 6 at 3.11 Å) and 4 Al at 2.69 Å", "Al": "10 Ti (4 at 2.69 and 6 at 3.11 Å) and 4 Ir at 2.69 Å"}, "lowest_mixture_of_other_formulas": [{"formula": "Ti13Ir8Al9", "space_group": "R3m", "share_of_atoms": 0.789, "formation_energy_eV_per_atom": -0.921, "structure_is_by_analogy": true}, {"formula": "Ti3Ir", "space_group": "Pm-3n", "share_of_atoms": 0.158, "formation_energy_eV_per_atom": -0.614, "structure_is_from": "the Materials Project"}, {"formula": "Ti3Al", "space_group": "P6_3/mmc", "share_of_atoms": 0.053, "formation_energy_eV_per_atom": -0.296, "structure_is_from": "the Materials Project"}], "energy_above_that_mixture_meV_per_atom": 62}, "structure": {"cell": {"a": 6.223}, "sites": [["Ti", "4a", 0, 0, 0], ["Ti", "4c", 0.25, 0.25, 0.25], ["Ir", "4b", 0.5, 0.5, 0.5], ["Al", "4d", 0.75, 0.75, 0.75]], "relaxed_in": "r²SCAN", "before_relaxation": {"source": "a calculated one from the Open Quantum Materials Database", "space_group": "F-43m", "cell": {"a": 6.242}, "sites": [["Ti", "4a", 0, 0, 0], ["Ti", "4c", 0.25, 0.25, 0.25], ["Ir", "4b", 0.5, 0.5, 0.5], ["Al", "4d", 0.75, 0.75, 0.75]]}}, "notes_on_the_results": {"notes": ["The relaxed crystal is itself among the listed phases, one from OQMD."]}, "run_times": {"relaxation_and_ground_state": ["The learned potential PET-MAD, first guess at the structure, which DFT may not use (4 atoms): 9 s on 4 vCPUs (AMD EPYC).", "r²SCAN single point, 6 runs: from 5 s (4 atoms, 9×9×9 k-mesh, light settings) to 27 s (8 atoms, 512 k-points, spin-polarised, light settings) on 4 vCPUs (AMD EPYC), summing to 70 s.", "r²SCAN single point, 2 runs (spin-polarised): 10 s (8 atoms, 864 k-points) and 15 s (16 atoms, 256 k-points, light settings) on 16 vCPUs (AMD EPYC).", "r²SCAN relaxation (4 atoms, 9×9×9 k-mesh, spin-polarised, 4 steps): 19 s on 4 vCPUs (AMD EPYC).", "r²SCAN relaxation, 2 runs (spin-polarised): 10 s (4 atoms, 15×15×15 k-mesh, 4 steps) and 18 s (8 atoms, 338 k-points, 5 steps) on 16 vCPUs (AMD EPYC).", "r²SCAN single point, 3 runs (spin-polarised, light settings): from 9 s (4 atoms, 9×9×9 k-mesh) to 49 s (16 atoms, 256 k-points) on 4 vCPUs (AMD EPYC), summing to 98 s.", "r²SCAN single point, 2 runs (16 atoms, 256 k-points, spin-polarised, light settings): 38 to 60 s each on 16 vCPUs (AMD EPYC).", "r²SCAN single point with band energies, 3 runs (4 atoms, 15×15×15 k-mesh, spin-polarised): from 12 s (bands at 19 k-points) to 18 s (bands at 132 k-points) on 4 vCPUs (AMD EPYC), summing to 45 s.", "r²SCAN single point with density of states (4 atoms, 13×13×13 k-mesh, spin-polarised): 14 s on 4 vCPUs (AMD EPYC).", "r²SCAN+SOC single point with density of states (4 atoms, 13×13×13 k-mesh): 56 s on 16 vCPUs (AMD EPYC).", "Together these used 72 vCPU-minutes."]}}